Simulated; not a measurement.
{"formula": "MoF4", "space_group": "P1", "property": "infrared spectrum", "method": {"name": "r²SCAN+U+rVV10 (U = 2.7 eV on Mo), from the harmonic vibrations at Γ and the Born charges, with those charges from Berry phases, and with the electronic permittivity in HSE06", "program": "dft", "known_error": "In our tests of r²SCAN on 200 measured infrared and Raman lines of 41 crystals, half of the frequencies were within 1.6% and nine in ten within 7%, soft ones worst, but no intensity was compared with a measurement; none of those tests was on a magnet."}, "notes": ["In our tests HSE06's electronic permittivity was 5% below the measured one in MnO, and 7 to 25% below PBEsol+U's in four oxides.", "By symmetry, the optical modes are 27A, seen in both Raman and infrared spectra.", "Only a few kinds of bond are examined in naming a mode's motion, so it may also stretch others.", "The lines are at their harmonic, transverse frequencies. Stability away from Γ wasn't calculated. Intensities are areas, averaged over directions and for a mole of the formula as it's written. A relative one has the largest as 100. Only the main shares of the kinetic energy are given.", "The remaining notes are on the crystal's structure and ground state.", "r²SCAN+U+rVV10 can choose the wrong magnetic order, or give one to a crystal that really has none."], "caution": "Some of these results are doubtful; see the notes after them.", "structure": {"cell": {"a": 4.915, "b": 5.225, "c": 5.574, "alpha": 117.47, "beta": 102.42, "gamma": 90.01}, "sites": [["Mo", "1a", 0, 0, 0], ["Mo", "1a", 0.4451, 0.5024, 0.0048], ["F", "1a", 0.1661, 0.6352, 0.7659], ["F", "1a", 0.1656, 0.136, 0.7656], ["F", "1a", 0.2741, 0.3773, 0.2508], ["F", "1a", 0.287, 0.8777, 0.251], ["F", "1a", 0.6153, 0.3559, 0.7105], ["F", "1a", 0.6915, 0.8492, 0.6977], ["F", "1a", 0.7554, 0.3244, 0.1664], ["F", "1a", 0.7676, 0.8293, 0.1669]], "relaxed_in": "r²SCAN+U+rVV10 (U = 2.7 eV on Mo)", "starting_structure": "a calculated one from the Materials Project"}, "values": {"infrared_active_lines": 27, "strongest_line_cm-1": 425, "its_intensity_km_per_mol": 403, "total_intensity_km_per_mol": 1682, "highest_polar_longitudinal_frequency_cm-1": 720, "lines": [{"frequency_cm-1": 27, "symmetry": "A", "relative_intensity": 0, "raman_active": true, "kinetic_energy": "F 100%"}, {"frequency_cm-1": 95, "symmetry": "A", "relative_intensity": 1, "raman_active": true, "kinetic_energy": "F 99%"}, {"frequency_cm-1": 125, "symmetry": "A", "relative_intensity": 0, "raman_active": true, "kinetic_energy": "F 66%, Mo 34%"}, {"frequency_cm-1": 145, "symmetry": "A", "relative_intensity": 0, "raman_active": true, "kinetic_energy": "F 97%"}, {"frequency_cm-1": 176, "symmetry": "A", "relative_intensity": 0, "raman_active": true, "kinetic_energy": "F 80%, Mo 20%"}, {"frequency_cm-1": 189, "symmetry": "A", "relative_intensity": 0, "raman_active": true, "kinetic_energy": "F 57%, Mo 43%"}, {"frequency_cm-1": 219, "symmetry": "A", "relative_intensity": 0, "raman_active": true, "kinetic_energy": "F 80%, Mo 20%"}, {"frequency_cm-1": 263, "symmetry": "A", "relative_intensity": 7, "raman_active": true, "kinetic_energy": "F 92%"}, {"frequency_cm-1": 269, "symmetry": "A", "relative_intensity": 34, "raman_active": true, "kinetic_energy": "F 74%, Mo 26%"}, {"frequency_cm-1": 274, "symmetry": "A", "relative_intensity": 13, "raman_active": true, "kinetic_energy": "F 88%", "motion": "stretches Mo–F"}, {"frequency_cm-1": 292, "symmetry": "A", "relative_intensity": 0, "raman_active": true, "kinetic_energy": "Mo 58%, F 42%"}, {"frequency_cm-1": 300, "symmetry": "A", "relative_intensity": 11, "raman_active": true, "kinetic_energy": "F 88%"}, {"frequency_cm-1": 317, "symmetry": "A", "relative_intensity": 0, "raman_active": true, "kinetic_energy": "F 73%, Mo 27%"}, {"frequency_cm-1": 339, "symmetry": "A", "relative_intensity": 0, "raman_active": true, "kinetic_energy": "F 84%, Mo 16%"}, {"frequency_cm-1": 347, "symmetry": "A", "relative_intensity": 0, "raman_active": true, "kinetic_energy": "F 80%, Mo 20%"}, {"frequency_cm-1": 355, "symmetry": "A", "relative_intensity": 0, "raman_active": true, "kinetic_energy": "F 93%"}, {"frequency_cm-1": 362, "symmetry": "A", "relative_intensity": 0, "raman_active": true, "kinetic_energy": "F 95%"}, {"frequency_cm-1": 411, "symmetry": "A", "relative_intensity": 62, "raman_active": true, "kinetic_energy": "F 93%", "motion": "stretches Mo–F"}, {"frequency_cm-1": 425, "symmetry": "A", "relative_intensity": 100, "raman_active": true, "kinetic_energy": "F 86%", "motion": "stretches Mo–F"}, {"frequency_cm-1": 456, "symmetry": "A", "relative_intensity": 58, "raman_active": true, "kinetic_energy": "F 91%", "motion": "stretches Mo–F"}, {"frequency_cm-1": 457, "symmetry": "A", "relative_intensity": 23, "raman_active": true, "kinetic_energy": "F 67%, Mo 33%", "motion": "stretches Mo–F"}, {"frequency_cm-1": 478, "symmetry": "A", "relative_intensity": 46, "raman_active": true, "kinetic_energy": "F 96%", "motion": "stretches Mo–F"}, {"frequency_cm-1": 504, "symmetry": "A", "relative_intensity": 0, "raman_active": true, "kinetic_energy": "F 87%", "motion": "stretches Mo–F"}, {"frequency_cm-1": 530, "symmetry": "A", "relative_intensity": 0, "raman_active": true, "kinetic_energy": "F 93%", "motion": "stretches Mo–F"}, {"frequency_cm-1": 560, "symmetry": "A", "relative_intensity": 3, "raman_active": true, "kinetic_energy": "F 95%", "motion": "stretches Mo–F"}, {"frequency_cm-1": 668, "symmetry": "A", "relative_intensity": 25, "raman_active": true, "kinetic_energy": "F 89%", "motion": "stretches Mo–F"}, {"frequency_cm-1": 685, "symmetry": "A", "relative_intensity": 30, "raman_active": true, "kinetic_energy": "F 81%, Mo 19%", "motion": "stretches Mo–F"}]}, "ground_state": {"method": "r²SCAN+U+rVV10", "program": "dft", "energy_above_hull_meV_per_atom": 22, "magnetic_order": "antiferromagnetic"}, "notes_on_the_results": {"notes": ["The Born charges, as means over directions and each element's atoms, are 4.29 for Mo and −1.07 for F. A line's dipole needn't follow from the mean Born charges, since their principal values run from 2.94 to 5.10 for Mo and from −2.71 to −0.43 for F.", "The lowest vibration at Γ, at 27 cm⁻¹, is too near zero to tell whether the crystal would distort.", "The stiffness against its softest strain is too small, or too uncertain, to tell whether the structure is mechanically stable.", "The remaining notes are on the crystal's structure and ground state.", "The crystal's relaxation moved far from the starting structure.", "The crystal's structure is within 0.1 Å of space group Cm.", "Another structure of this formula, one built by analogy with a form of CrF₄, in space group C2/c, lies 8 meV per atom below the crystal.", "A U works against bonds between atoms of Mo or W, and favours moments in their place. In this crystal, atoms of Mo or W have moments, and their polyhedra share edges or faces. Not all such neighbours really bond. But if these do, their moments, their couplings and the gap may be false, and a form with shorter bonds may be more stable.", "The gap in r²SCAN+U+rVV10 may be too narrow, but a U on Mo or W can also open a gap in a crystal that is really a metal."]}, "run_times": {"this_property": ["r²SCAN+U+rVV10 finite-difference Γ-point phonons with their ground state (20 atoms, 75 k-points, spin-polarised): 28 min on 16 vCPUs (Intel Xeon).", "r²SCAN+U+rVV10 single point with Berry-phase polarisation, 61 runs (20 atoms, 108 k-points, spin-polarised): 19 to 75 s each on 16 vCPUs, summing to 46 min.", "HSE06 single point (20 atoms, 24 k-points, spin-polarised): 6.4 min on 16 vCPUs (Intel Xeon).", "HSE06 DFPT permittivity and Born charges with their ground state (20 atoms, 24 k-points, further k-points of its own for the field's response, spin-polarised): 11 min on 32 vCPUs (Intel Xeon).", "Together these used 28 vCPU-hours."]}}